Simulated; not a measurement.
{"formula": "Na2Ag2NpS4", "space_group": "C2/m", "property": "refractive index and optical absorption", "method": {"name": "r²SCAN by independent particles, moved to HSE06's gap, without excitons, local fields, phonons or spin–orbit coupling", "program": "dft", "known_error": "We have no test on magnets, and in our tests on 54 other crystals with direct gaps over 1.2 eV, it missed the refractive index measured below the gap by 3% on average."}, "notes": ["In a magnet one shift for all transitions is crude, and those within an ion's own shell, which colour many such crystals, are missing. With Np, spin–orbit coupling could lower the edge by anything from almost nothing to about 1.2 eV, and no value from this spectrum is corrected for that. If p, d or f levels of Np form a band edge, spin–orbit coupling mixes them, which can brighten a weak or forbidden transition, though not one that parity forbids, and can shrink the spread between polarisations. r²SCAN misplaces the f levels of Np, so the transitions from or to them are unreliable.", "Spin–orbit coupling, which is left out, splits a partly filled f shell, and may change the gap and this spectrum markedly.", "The onsets share the error of HSE06's gap. We have no test on such magnets, and in our tests on four magnetic dioxides of actinides HSE06 missed the measured gap by 0.3 eV on average.", "The remaining notes are on the crystal's structure and ground state.", "A partly filled 5f shell has several states in r²SCAN, and a calculation can end in one that is up to 0.1 eV per atom above the lowest, with another gap and another ranking of the magnetic orders.", "The ground state's moments on neptunium are the spins alone, without the orbital moments that spin–orbit coupling brings. The real moments on neptunium, and their order, may be quite different, or they may vanish.", "r²SCAN puts the filled 5f levels of neptunium too high and the empty ones too low, so the real gap may be much wider than r²SCAN's.", "r²SCAN can choose the wrong magnetic order, or give one to a crystal that really has none."], "structure": {"cell": {"a": 14.999, "b": 4.021, "c": 7.585, "beta": 118.79}, "sites": [["Na", "4i", 0.1529, 0, 0.5466], ["Ag", "4i", 0.3257, 0, 0.0463], ["Np", "2a", 0, 0, 0], ["S", "4i", 0.2068, 0, 0.2083], ["S", "4i", 0.4863, 0, 0.7415]], "relaxed_in": "r²SCAN", "starting_structure": "a calculated one from the Alexandria database"}, "values": {"refractive_index_at_long_wavelengths": 2.39, "electronic_permittivity": 5.71, "refractive_index_at_589_nm": 2.62, "refractive_index_at_589_nm_by_polarisation": {"nearly perpendicular to the ab plane": 2.39, "along b": 2.61, "at 7° from a": 2.83}, "birefringence_at_long_wavelengths": 0.27, "birefringence_at_589_nm": 0.447, "abbe_number": null, "onset_of_direct_absorption_at_1_per_μm_eV": 2.34, "onset_above_band_gap_eV": 0.32, "onset_of_direct_absorption_at_10_per_μm_eV": 2.75, "direct_absorption_at_589_nm_per_μm": 0, "efficiency_of_an_ideal_solar_cell_0.5_μm_thick_by_direct_absorption_percent": 14.2}, "ground_state": {"method": "r²SCAN", "program": "dft", "energy_above_hull_meV_per_atom": 41, "magnetic_order": "antiferromagnetic"}, "notes_on_the_results": {"notes": ["Every transition is moved up by 0.95 eV, which makes the least direct gap 2.16 eV, as in HSE06. The band gap in HSE06 is 2.02 eV, and without phonons nothing is absorbed between the two.", "The transition across r²SCAN's least direct gap is forbidden or nearly so: its Kane energy 2|p|²/m is under 0.01 eV. The first transition at that point whose mean Kane energy is 1 eV or more lies 2.20 eV higher.", "Some polarisation reaches 1 per μm at 2.28 eV, and at 2.42 eV all of them do, a spread of 0.14 eV. The first polarisation lies at 35° from b and the last at 18° from c, 83° apart.", "Up to 9 eV, the mean ε₂, smoothed by 0.1 eV, has peaks of 2.3 at 2.8 eV, 6.2 at 4.7 eV, 5.2 at 5.7 eV and 6.0 at 7.7 eV.", "The mean index rises by 0.2511 from 656 to 486 nm, for an Abbe number of 6.5, which doesn't count, since the crystal absorbs at or near those wavelengths.", "Sunlight (AM1.5G) offers 14.1 mA/cm² above the band gap of 2.02 eV, of which a film 500 nm thick on a mirror, with no reflection at its front, absorbs 9.0 by direct transitions. With only the radiative loss of a perfect absorber with that gap, a film's efficiency would be 14.2%."]}, "run_times": {"this_property": ["HSE06 single point with band energies, 2 runs (18 atoms, 3×3×3 k-mesh, bands at 9 k-points, spin-polarised): 19 to 26 min each on 16 vCPUs (Intel Xeon).", "PBEsol+U single point, 2 runs (18 atoms, 8 k-points, spin-polarised): 28 to 59 s each on 4 vCPUs (Intel Xeon).", "PBEsol+U single point (18 atoms, 8 k-points, spin-polarised): 65 s on 16 vCPUs (Intel Xeon).", "PBEsol+U search for the lowest filling of the orbitals (18 atoms, 8 k-points, spin-polarised, light settings): 4.5 min on 4 vCPUs (Intel Xeon).", "r²SCAN single point with independent-particle optics, 2 runs (18 atoms, 5×5×5 k-mesh, spin-polarised): 9.9 min (1 k-point for the optics, 51 empty bands) and 39 min (99 empty bands, k·p interpolation between the k-points) on 16 vCPUs (Intel Xeon).", "Together these used 26 vCPU-hours."]}}